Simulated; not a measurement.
{"material": "amorphous Si₅₃C₄₇ at 2.259 g/cm³", "nominal_atomic_percent": {"C": 47.0, "Si": 53.0}, "how_its_cells_were_made": "Learned potentials (NEPs) cooled 6 melts of about 100 atoms (starting temperature 3200 to 3600 K) at 29 to 500 K/ps, at the stated density. Of several coolings of each, the amorphous one of lowest energy was annealed by the learned potential PET-MAD. The amorphous ones were 6 from the NEP fitted to PBEsol. VASP, in r²SCAN+rVV10 without spin, then relaxed each glass's atoms at 0 K. Springs hindered gas molecules from forming while it was hot. The density is an input. So fast a quench leaves far more dangling bonds than a real film has, and the composition may really crystallise or unmix.", "cell": "Number 3 of 5. One cell's values scatter about the glass's.", "atoms_in_the_cell": {"C": 47, "Si": 53}, "structure": {"method": "A learned potential's quench, last relaxed in r²SCAN+rVV10 by our DFT code.", "cubic_cell_side_angstrom": 11.47, "positions_angstrom": {"C": [[4.46, 6.58, 7.4], [6.31, 9.09, 0.87], [7.94, 7.07, 7.69], [4.34, 5.05, 1.56], [9.25, 3.67, 3.2], [11.43, 1.47, 3.72], [2.55, 1.19, 6.11], [5.9, 7.11, 10.05], [7.81, 3.31, 6.28], [3.21, 8.09, 11.26], [1.97, 8.21, 8.26], [2.46, 11.04, 3.86], [5.23, 1.26, 4.38], [3.9, 9.42, 6.1], [10.33, 4.86, 7.58], [8.75, 5.76, 4.97], [0.72, 3.93, 10.13], [0.15, 6.84, 9.7], [2.03, 6.74, 1.71], [8.17, 0.67, 3.78], [10.38, 9.59, 9.15], [11.15, 6.57, 3.44], [8.66, 8.46, 2.8], [11.26, 9.56, 3.74], [7.45, 6.09, 2.15], [8.94, 9.64, 5.6], [4.21, 8.33, 3.25], [8.79, 7.66, 11.04], [5.8, 4.22, 8.91], [0.27, 4.41, 4.98], [3.06, 2.82, 3.61], [10.99, 2.23, 7.07], [4.6, 3.84, 6.05], [7.42, 3.9, 0.41], [2.59, 6.28, 4.93], [2.16, 4.18, 7.4], [11.22, 8.47, 0.77], [11.02, 7.54, 6.42], [6.36, 3.52, 3.33], [6.32, 10.08, 3.99], [10.49, 5.31, 0.82], [1.21, 3.96, 1.94], [0.61, 10.68, 6.05], [6.51, 7.57, 5.26], [8.6, 3.04, 9.12], [3.13, 5.68, 10.05], [6.82, 0.8, 1.26]], "Si": [[0.58, 11.15, 4.04], [6.19, 4.69, 1.8], [5.07, 8.27, 11.09], [6.59, 1.55, 2.97], [10.54, 6.91, 11.29], [0.25, 3.99, 0.33], [6.28, 6.42, 6.74], [7.81, 6.98, 3.88], [3.4, 5.33, 6.34], [0.64, 0.98, 6.49], [0.34, 3.85, 6.74], [0.12, 8.16, 8.25], [9.41, 11.0, 8.63], [2.54, 10.64, 5.77], [8.8, 1.48, 9.9], [3.34, 1.11, 4.32], [9.34, 3.18, 7.42], [3.15, 6.86, 3.3], [8.8, 4.72, 1.59], [11.24, 5.14, 9.13], [6.27, 4.07, 7.0], [6.6, 0.18, 5.0], [9.87, 9.25, 10.93], [7.69, 8.53, 6.5], [10.22, 5.05, 4.1], [7.76, 7.77, 1.24], [7.56, 2.05, 0.25], [9.48, 6.34, 6.7], [3.07, 3.88, 2.17], [2.39, 4.12, 9.34], [0.74, 6.34, 5.04], [7.49, 4.37, 9.93], [8.23, 10.01, 3.86], [7.88, 4.01, 4.55], [4.87, 3.11, 4.41], [10.82, 9.3, 5.52], [10.58, 8.31, 2.66], [3.07, 9.84, 2.61], [4.44, 2.87, 9.11], [7.92, 10.78, 6.8], [2.15, 7.25, 9.76], [1.03, 3.08, 3.68], [5.34, 9.63, 2.42], [7.39, 10.66, 0.53], [4.8, 5.93, 9.16], [9.67, 1.83, 3.58], [3.41, 8.16, 7.23], [7.69, 6.85, 9.64], [1.78, 8.51, 1.08], [0.54, 5.75, 2.07], [5.14, 8.81, 4.84], [3.34, 6.2, 0.42], [3.38, 2.67, 6.96]]}}, "density": {"method": "It's an input.", "g_per_cm3": 2.26}, "pressure": {"method": "The static pressure at that density, in r²SCAN+rVV10 by our DFT code.", "known_error": "It was within 1.5 GPa of VASP's in 19 films. It depends on the quench, and isn't a prediction of a deposited film's stress.", "gpa": -9.3}, "thermal_conductivity": {"method": "Calculated by the harmonic theory of Allen and Feldman, in r²SCAN+rVV10 without spin, by our plane-wave PAW DFT code. That relaxed the cell's atoms again at its volume, to 0.003 eV/Å, and found its force constants by perturbation theory, at 500 eV and the k-point (¼, ¼, ¼). They were interpolated to 4×4×4 wavevectors. The long-ranged forces of the Born charges are left out in this cell, where the filled and empty levels at that k-point, which may be a defect's, lie within 0.5 eV, and the levels there are smeared by 0.05 eV. A mode's diffusivity sums its couplings to the others by the heat flux, and we gave that sum's delta function a Gaussian's standard deviation of 1.6 meV, which is four spacings of the lower half of the modes. The modes have Bose–Einstein statistics, and the structure is frozen at every temperature. Anharmonicity, the long free paths of sound waves, any electrons' heat and a film's interfaces are left out.", "known_error": "It failed its check, and can read far too low. For 17 films of silicon nitride, silicon and carbon at room temperature, it gave a median 0.7 of the measured value, and 0.4 to 1.0 for eight in ten. It told them apart no better than one constant does. Hydrogenated silicon came out at a third of the measured value, and a bulk diamond-like carbon at under a tenth. Three carbon films read 0.8 to 1.5 at room temperature, and 0.4 to 0.9 at 100 K.", "cautions": ["Some of these results are doubtful; see the notes after them."], "at_300_k_w_per_m_k": 0.965, "along_x_y_and_z_at_300_k_w_per_m_k": [1.13, 0.853, 0.915], "by_temperature_w_per_m_k": {"100 K": 0.416, "150 K": 0.641, "200 K": 0.795, "250 K": 0.897, "300 K": 0.965, "400 K": 1.05, "500 K": 1.09, "600 K": 1.12}, "notes_on_the_results": {"cautions": ["In this cell, halving or doubling the Gaussian changes the value at 100 K by 16%."]}}, "notes_on_the_results": {"remarks": ["At this density 1 of the 6 melts ended with a large hole, or with no network that runs through the cell in all three directions, and is left out.", "The cells that count have small voids, as 4% of their volume lies over 2.5 Å from any atom."]}, "run_times": ["r²SCAN+rVV10 relaxation, perturbation theory and Allen–Feldman sums in our DFT code (100 atoms): 582 s on 16 vCPUs (AMD EPYC)."]}